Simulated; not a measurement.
{"formula": "C7H4FeN3O2S2", "space_group": "P-1", "property": "band gap", "method": {"name": "HSE06, without phonons or spin–orbit coupling", "program": "dft", "known_error": "In our tests on 44 magnetic insulators of 3d metals, HSE06 missed the measured gap, mostly an edge of absorption, by 0.7 eV on average, and was usually too wide."}, "notes": ["HSE06's band edges were sought on its k-mesh, at points where the ground state's bands lie at or near their edges, and where its own levels pointed to a narrower gap. So a place that symmetry doesn't fix is usually taken from those bands, and is only rough.", "Excitations within a partly filled d shell can absorb light far below this gap.", "Coordinates of k are in the reciprocal axes of the conventional cell.", "The remaining notes are on the crystal's structure and ground state.", "r²SCAN+rVV10 can choose the wrong magnetic order, or give one to a crystal that really has none."], "structure": {"cell": {"a": 7.222, "b": 8.249, "c": 9.064, "alpha": 69.96, "beta": 69.12, "gamma": 77.76}, "sites": [["Fe", "2i", 0.1448, 0.2604, 0.0123], ["C", "2i", 0.0672, 0.5777, 0.7186], ["C", "2i", 0.1425, 0.8527, 0.635], ["C", "2i", 0.1445, 0.0203, 0.6377], ["C", "2i", 0.2542, 0.8052, 0.4903], ["C", "2i", 0.255, 0.1349, 0.4977], ["C", "2i", 0.3645, 0.0865, 0.3549], ["C", "2i", 0.3655, 0.9201, 0.3501], ["O", "2i", 0.3039, 0.922, 0.9967], ["O", "2i", 0.4722, 0.4588, 0.8517], ["N", "2i", 0.0379, 0.7214, 0.7621], ["N", "2i", 0.2073, 0.0506, 0.0177], ["N", "2i", 0.3345, 0.3822, 0.9329], ["H", "2i", 0.0615, 0.061, 0.7467], ["H", "2i", 0.257, 0.2649, 0.5], ["H", "2i", 0.4507, 0.1788, 0.2479], ["H", "2i", 0.4502, 0.88, 0.2409], ["S", "2i", 0.0354, 0.6148, 0.1658], ["S", "2i", 0.2236, 0.5931, 0.5198]], "relaxed_in": "r²SCAN+rVV10", "starting_structure": "a measured one from the Crystallography Open Database"}, "values": {"band_gap_eV": 3.26, "gap_type": "indirect, but nearly direct", "valence_top_at": "near k = (0.17, 0.5, 0.25)", "conduction_bottom_at": "zone-boundary point k = (0.5, 0, 0.5)", "least_direct_gap_eV": 3.29, "least_direct_gap_at": "zone-boundary point k = (0.5, 0, 0.5)"}, "ground_state": {"method": "r²SCAN+rVV10", "program": "dft", "energy_above_hull_meV_per_atom": 427, "band_gap_eV": 1.95, "magnetic_order": "antiferromagnetic"}, "run_times": {"this_property": ["HSE06 single point with band energies (38 atoms, 18 k-points, bands at 11 k-points, spin-polarised): 2.5 min on 16 vCPUs (Intel Xeon)."]}}